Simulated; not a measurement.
{"material": "HfC on AlP(110)", "family": "semiconductors under one contact", "design": {"semiconductor": "AlP", "face": "(110)", "contact": "HfC"}, "name": "HfC on AlP(110)", "semiconductor": "AlP", "semiconductor_face": "(110)", "contact": "HfC", "contact_structure": "rock salt", "contact_space_group": "Fm-3m", "spin": "none, so any magnetic order is left out", "terminating_element": null, "segregated_element": null, "method": "Periodic cells of alternating semiconductor and contact, each with two interfaces and its own orientation of the contact, which takes the strain. The learned potential PET-MAD chose each cell's endings and arrangement. Our DFT code then relaxed all but the semiconductor's middle in r²SCAN (PAW, 480 eV). A barrier joins r²SCAN's Fermi level to the bulk's HSE06 band edges through the electrostatic potential in that middle, with spin–orbit coupling in the valence edge. It and the interface energy are means of the cell's two interfaces. The interface energy is against the bulk semiconductor and the strained contact, whose strain energy is the learned potential's, at the chemical potentials given, which are in the middle of any range that is left free, and against the pure element for any added atoms. That with no reservoir has each cell at the potentials that favour it least, of those that the two crystals allow. A relaxation has settled once its forces are under 0.12 eV/Å and the next step promises under 0.03 eV, or once they are under 0.35 eV/Å and two steps have gained under 0.03 eV.", "check_against_measurements": {"summary": "The calculated electron barriers were compared with 84 published values, for cleanly laid metals and a few silicides on 16 semiconductors, and their difference between two semiconductors under one contact was 0.42 eV off (root mean square), or 0.38 eV without two partly finished cases. Diamond, SiC, GaN and ZnO were then set aside, as their barriers had been 0.6 to 1.2 eV off in separate checks of changing the contact, and on the other eleven it was 0.30 eV off, against 0.58 eV for predicting none, with barriers that were 0.16 eV too low on average, and nearly 0.4 eV on ZnS, ZnTe and CdTe. The difference between two contacts on one III–V crystal was worse than predicting none, and so was that between two nitrides or other such compounds on Si or Ge. On Ge, counting a later comparison, six of the seven contacts that were calculated under 0.35 eV measure 0.49 to 0.60. The ordered alloys, InAs, GaSb, AlSb, AlP, BP, BAs, BeTe, CdSe, the polar faces of CdS, compound contacts on any of these but Si and Ge, hole barriers, interface energies and the effect of changing the face are unchecked.", "properties": {"electron barrier": {"bar": "missed, with an error in a change of 0.42 eV, against a bar of 0.40 and 1.50 for predicting no change, once two partly finished cases are counted", "least_change_taken_as_resolved": "0.45 eV"}}, "failed": {"a barrier's change between two contacts on one III–V crystal": "an error in a change of 0.22 eV, against a bar of 0.40 and 0.17 for predicting no change", "a barrier's change between two nitrides or other such compounds on Si or Ge": "an error in a change of 0.36 eV, against a bar of 0.40 and 0.26 for predicting no change"}}, "notes": ["every interface is clean and at 0 K; the search lets the outer 3 to 4 Å of each crystal mix, which for a reactive metal can take up most or all of the contact, as that may be only 11 Å thick", "the search is short and can miss the lowest arrangement, and the barriers have no image lowering or band bending", "the k-mesh is shifted to leave out the zone's centre, so states at a band's very edge aren't sampled; a negative barrier means that the Fermi level lies in the band, and its size is rough", "VASP supplied the band edges' small steps from the k-mesh to the true extrema, and the spin–orbit shift"], "caution": "Some of these results are doubtful; see the notes after them.", "electron_barrier_eV": 0.51, "hole_barrier_eV": 1.75, "hse06_band_gap_eV": 2.26, "interface_energy_J_per_m2": 1.44, "interface_energy_with_no_reservoir_J_per_m2": 2.22, "values_are": "means over the cells", "cells_without_a_result": 0, "barrier_standard_error_eV": 0.15, "barrier_standard_error_is": "from the difference between a cell's two interfaces", "chemical_potentials_against_the_elements_eV": {"Al": -0.75, "P": -0.75, "Hf": -1.14, "C": -1.14}, "cells": [{"contact_face": "(110)", "contact_strains_percent": [2.1, 2.1], "area_angstrom2": 63.5, "formula": "C29Al41Hf32P42", "electron_barrier_eV": 0.43, "hole_barrier_eV": 1.83, "interface_energy_J_per_m2": 1.46, "rough_electron_barriers_at_the_semiconductors_upper_and_lower_faces_from_the_field_in_its_middle_eV": [0.31, 0.55], "k_mesh": [4, 4, 1], "largest_force_eV_per_angstrom": 0.051, "relaxation_settled": true, "thickest_mixed_layer_angstrom": 0.0, "contact_atoms": 61, "contact_atoms_over_3.6_angstrom_from_the_semiconductors": 36, "structure_from_the_learned_potential": {"lattice_angstrom": [[3.869, 5.472, 0.0], [-7.738, 5.472, 0.0], [0.187, -2.769, 39.181]], "species": ["Hf", "Hf", "Hf", "Hf", "C", "C", "C", "C", "Hf", "Hf", "Hf", "Hf", "C", "C", "C", "C", "Hf", "Hf", "C", "Hf", "C", "Hf", "C", "P", "Al", "Al", "Al", "P", "P", "Al", "P", "P", "P", "Al", "Al", "Al", "P", "Al", "Al", "P", "P", "Al", "P", "Al", "P", "Al", "P", "Al", "P", "Al", "P", "Al", "P", "Al", "P", "Al", "P", "Al", "P", "Al", "P", "Al", "P", "Al", "P", "Al", "P", "Al", "P", "Al", "P", "Al", "P", "Al", "P", "Al", "P", "Al", "P", "Al", "P", "Al", "P", "P", "P", "P", "Al", "Al", "Al", "P", "Al", "Al", "Al", "P", "P", "Al", "P", "P", "P", "Al", "Al", "P", "Al", "Al", "P", "P", "C", "Hf", "Hf", "Hf", "C", "Hf", "C", "C", "C", "C", "Hf", "Hf", "Hf", "Hf", "C", "C", "C", "C", "Hf", "Hf", "Hf", "Hf", "C", "C", "C", "C", "Hf", "Hf", "Hf", "Hf", "C", "C", "C", "C", "Hf", "Hf", "Hf", "Hf"], "cartesian_positions_angstrom": [[-0.209, 2.844, -16.376], [-4.064, 5.567, -16.365], [1.741, 5.563, -16.34], [-2.144, 8.319, -16.317], [-0.206, 6.94, -16.303], [-2.14, 4.203, -16.311], [-4.065, 9.679, -16.254], [-6.0, 6.941, -16.275], [-1.212, 5.577, -14.77], [-5.041, 8.258, -14.762], [-3.071, 2.828, -14.748], [-6.962, 5.631, -14.678], [0.779, 4.21, -14.643], [-1.193, 1.425, -14.615], [-5.055, 4.194, -14.596], [-3.088, 6.975, -14.588], [-0.171, 2.84, -13.241], [-4.137, 5.561, -13.184], [-6.003, 6.972, -13.13], [1.587, 5.581, -13.134], [-2.136, 4.188, -13.066], [-1.97, 8.278, -13.064], [-0.176, 6.921, -13.012], [-3.979, 9.811, -12.171], [-1.187, 5.521, -11.914], [-3.016, 2.822, -11.806], [-5.484, 8.03, -11.582], [0.464, 4.066, -11.11], [-4.776, 4.099, -11.1], [-3.872, 11.037, -9.959], [1.92, 7.044, -9.867], [-1.982, 6.632, -9.87], [-5.78, 6.888, -9.545], [-3.958, 5.415, -9.431], [0.128, 5.56, -9.359], [-1.973, 8.177, -7.9], [-3.86, 9.639, -7.945], [-1.891, 2.763, -7.771], [-5.788, 8.278, -7.675], [-3.886, 3.998, -7.612], [0.017, 4.131, -7.558], [-3.874, 5.466, -5.764], [-1.976, 6.87, -5.874], [-7.711, 5.448, -5.862], [-5.789, 6.841, -5.797], [-0.013, 5.546, -5.716], [-1.9, 1.363, -5.842], [-1.935, 8.208, -3.869], [-3.869, 4.104, -3.869], [1.935, 2.736, -3.869], [-3.869, 9.576, -3.869], [-1.935, 2.736, -3.869], [0.0, 4.104, -3.869], [-3.869, 5.472, -1.935], [-1.935, 6.84, -1.935], [-7.738, 5.472, -1.935], [-5.804, 6.84, -1.935], [0.0, 5.472, -1.935], [-1.935, 1.368, -1.935], [-1.935, 8.208, 0.0], [-3.869, 4.104, 0.0], [-5.804, 8.208, 0.0], [-3.869, 9.576, 0.0], [-1.935, 2.736, 0.0], [0.0, 4.104, 0.0], [-3.869, 5.472, 1.935], [-1.935, 6.84, 1.935], [-7.738, 5.472, 1.935], [-5.804, 6.84, 1.935], [0.0, 5.472, 1.935], [-1.935, 1.368, 1.935], [-1.935, 8.208, 3.869], [-3.869, 4.104, 3.869], [-5.804, 8.208, 3.869], [-3.869, 9.576, 3.869], [-1.935, 2.736, 3.869], [0.0, 4.104, 3.869], [-3.87, 5.487, 5.795], [-1.923, 6.847, 5.83], [-7.738, 5.452, 5.81], [-5.816, 6.838, 5.835], [-0.009, 5.456, 5.806], [-1.941, 1.335, 5.747], [-3.873, 9.519, 7.746], [-0.028, 4.083, 7.761], [-3.852, 4.149, 7.753], [-1.949, 2.72, 7.627], [-1.898, 8.227, 7.759], [-5.844, 8.185, 7.788], [1.938, 6.721, 9.457], [-3.87, 5.593, 9.647], [-3.858, 10.832, 9.693], [-0.026, 5.444, 9.703], [-1.875, 6.895, 9.754], [-5.882, 6.846, 9.793], [-1.968, 2.775, 11.179], [-3.806, 4.309, 11.597], [-3.828, 9.316, 11.642], [-0.138, 4.153, 11.73], [-1.697, 8.18, 11.754], [1.77, 2.692, 11.801], [1.816, 6.776, 12.893], [-2.116, 4.949, 13.175], [3.576, 5.375, 13.368], [-1.23, 7.016, 13.86], [-6.41, 7.06, 13.93], [-2.84, 4.132, 14.815], [-1.102, 2.795, 14.84], [1.055, 5.482, 14.841], [-4.662, 5.387, 14.855], [2.867, 4.257, 14.855], [-3.152, 8.39, 14.879], [-1.955, 9.636, 16.247], [-3.893, 6.887, 16.278], [-0.025, 4.158, 16.304], [1.905, 6.901, 16.316], [1.9, 2.861, 16.416], [0.024, 8.305, 16.423], [-1.937, 5.494, 16.443], [-3.924, 10.978, 16.502], [-2.915, 4.169, 17.958], [-4.85, 9.648, 17.979], [-0.983, 6.914, 17.951], [-6.779, 6.911, 17.96], [-4.868, 5.559, 18.028], [-0.963, 2.793, 18.042], [0.927, 5.557, 18.044], [-2.895, 8.256, 18.043], [-1.947, 9.641, 19.603], [1.918, 6.907, 19.609], [-3.881, 6.906, 19.606], [-0.016, 4.171, 19.607], [-5.815, 8.281, 19.633], [-1.951, 5.538, 19.643], [-3.884, 11.012, 19.647], [-0.012, 8.28, 19.627], [-0.984, 6.912, 21.257], [-4.845, 9.64, 21.256], [-2.919, 4.174, 21.259], [-6.782, 6.902, 21.249], [-4.846, 5.541, 21.228], [-0.982, 2.811, 21.231], [-2.914, 8.273, 21.251], [0.946, 5.536, 21.236]]}, "structure_relaxed_in_r2scan": {"lattice_angstrom": [[3.869, 5.472, 0.0], [-7.738, 5.472, 0.0], [0.192, -2.765, 39.199]], "species": ["Hf", "Hf", "Hf", "Hf", "C", "C", "C", "C", "Hf", "Hf", "Hf", "Hf", "C", "C", "C", "C", "Hf", "Hf", "C", "Hf", "C", "Hf", "C", "P", "Al", "Al", "Al", "P", "P", "Al", "P", "P", "P", "Al", "Al", "Al", "P", "Al", "Al", "P", "P", "Al", "P", "Al", "P", "Al", "P", "Al", "P", "Al", "P", "Al", "P", "Al", "P", "Al", "P", "Al", "P", "Al", "P", "Al", "P", "Al", "P", "Al", "P", "Al", "P", "Al", "P", "Al", "P", "Al", "P", "Al", "P", "Al", "P", "Al", "P", "Al", "P", "P", "P", "P", "Al", "Al", "Al", "P", "Al", "Al", "Al", "P", "P", "Al", "P", "P", "P", "Al", "Al", "P", "Al", "Al", "P", "P", "C", "Hf", "Hf", "Hf", "C", "Hf", "C", "C", "C", "C", "Hf", "Hf", "Hf", "Hf", "C", "C", "C", "C", "Hf", "Hf", "Hf", "Hf", "C", "C", "C", "C", "Hf", "Hf", "Hf", "Hf", "C", "C", "C", "C", "Hf", "Hf", "Hf", "Hf"], "cartesian_positions_angstrom": [[-0.211, 2.844, -16.386], [-4.07, 5.57, -16.374], [1.737, 5.562, -16.348], [-2.145, 8.327, -16.327], [-0.208, 6.944, -16.311], [-2.146, 4.209, -16.313], [-4.067, 9.683, -16.265], [-6.004, 6.947, -16.277], [-1.215, 5.578, -14.784], [-5.054, 8.247, -14.764], [-3.077, 2.832, -14.758], [-6.969, 5.638, -14.703], [0.765, 4.215, -14.632], [-1.19, 1.438, -14.614], [-5.057, 4.195, -14.583], [-3.095, 6.969, -14.591], [-0.194, 2.854, -13.232], [-4.14, 5.547, -13.174], [-6.0, 6.98, -13.133], [1.594, 5.583, -13.159], [-2.153, 4.183, -13.049], [-1.997, 8.265, -13.086], [-0.181, 6.92, -13.01], [-3.994, 9.8, -12.184], [-1.172, 5.511, -11.914], [-3.049, 2.826, -11.781], [-5.485, 8.019, -11.576], [0.495, 4.08, -11.09], [-4.806, 4.089, -11.069], [-3.851, 11.015, -9.987], [1.938, 7.037, -9.865], [-1.976, 6.623, -9.838], [-5.768, 6.876, -9.542], [-3.944, 5.404, -9.44], [0.14, 5.564, -9.364], [-1.968, 8.175, -7.914], [-3.858, 9.638, -7.939], [-1.891, 2.763, -7.787], [-5.783, 8.273, -7.688], [-3.883, 3.997, -7.603], [0.021, 4.129, -7.556], [-3.868, 5.469, -5.773], [-1.972, 6.88, -5.862], [-7.711, 5.446, -5.878], [-5.788, 6.844, -5.793], [-0.013, 5.549, -5.726], [-1.898, 1.368, -5.834], [-1.935, 8.208, -3.869], [-3.869, 4.104, -3.869], [1.935, 2.736, -3.869], [-3.869, 9.576, -3.869], [-1.935, 2.736, -3.869], [0.0, 4.104, -3.869], [-3.869, 5.472, -1.935], [-1.935, 6.84, -1.935], [-7.738, 5.472, -1.935], [-5.804, 6.84, -1.935], [0.0, 5.472, -1.935], [-1.935, 1.368, -1.935], [-1.935, 8.208, 0.0], [-3.869, 4.104, 0.0], [-5.804, 8.208, 0.0], [-3.869, 9.576, 0.0], [-1.935, 2.736, 0.0], [0.0, 4.104, 0.0], [-3.869, 5.472, 1.935], [-1.935, 6.84, 1.935], [-7.738, 5.472, 1.935], [-5.804, 6.84, 1.935], [0.0, 5.472, 1.935], [-1.935, 1.368, 1.935], [-1.935, 8.208, 3.869], [-3.869, 4.104, 3.869], [-5.804, 8.208, 3.869], [-3.869, 9.576, 3.869], [-1.935, 2.736, 3.869], [0.0, 4.104, 3.869], [-3.868, 5.485, 5.796], [-1.924, 6.848, 5.816], [-7.736, 5.452, 5.816], [-5.814, 6.84, 5.828], [-0.009, 5.456, 5.812], [-1.939, 1.338, 5.746], [-3.873, 9.523, 7.74], [-0.022, 4.086, 7.754], [-3.85, 4.149, 7.743], [-1.944, 2.719, 7.635], [-1.897, 8.227, 7.751], [-5.84, 8.181, 7.797], [1.947, 6.715, 9.454], [-3.858, 5.591, 9.648], [-3.846, 10.829, 9.703], [-0.025, 5.441, 9.714], [-1.873, 6.895, 9.715], [-5.871, 6.847, 9.787], [-1.947, 2.775, 11.181], [-3.801, 4.277, 11.56], [-3.82, 9.318, 11.62], [-0.126, 4.155, 11.727], [-1.706, 8.174, 11.729], [1.775, 2.69, 11.816], [1.809, 6.788, 12.894], [-2.18, 4.922, 13.187], [3.562, 5.367, 13.352], [-1.324, 6.998, 13.772], [-6.421, 7.047, 13.922], [-2.854, 4.135, 14.848], [-1.092, 2.801, 14.867], [1.044, 5.472, 14.846], [-4.656, 5.422, 14.892], [2.877, 4.279, 14.869], [-3.134, 8.402, 14.914], [-1.948, 9.65, 16.266], [-3.881, 6.906, 16.308], [-0.022, 4.163, 16.316], [1.902, 6.905, 16.309], [1.91, 2.859, 16.454], [0.032, 8.324, 16.476], [-1.943, 5.491, 16.486], [-3.923, 10.983, 16.533], [-2.912, 4.176, 17.991], [-4.85, 9.657, 18.002], [-0.983, 6.916, 17.98], [-6.777, 6.92, 17.987], [-4.865, 5.571, 18.075], [-0.96, 2.798, 18.072], [0.929, 5.562, 18.064], [-2.891, 8.259, 18.078], [-1.945, 9.65, 19.63], [1.919, 6.916, 19.625], [-3.881, 6.916, 19.632], [-0.016, 4.18, 19.629], [-5.808, 8.289, 19.655], [-1.95, 5.548, 19.664], [-3.879, 11.014, 19.664], [-0.01, 8.292, 19.656], [-0.982, 6.917, 21.287], [-4.846, 9.648, 21.276], [-2.92, 4.178, 21.278], [-6.783, 6.913, 21.278], [-4.844, 5.55, 21.254], [-0.978, 2.816, 21.247], [-2.912, 8.282, 21.263], [0.948, 5.54, 21.25]]}}, {"contact_face": "(111)", "contact_strains_percent": [-1.7, -3.7], "area_angstrom2": 105.9, "formula": "C60Al75Hf72P78", "electron_barrier_eV": 0.52, "hole_barrier_eV": 1.74, "interface_energy_J_per_m2": 1.32, "rough_electron_barriers_at_the_semiconductors_upper_and_lower_faces_from_the_field_in_its_middle_eV": [0.61, 0.42], "k_mesh": [4, 2, 1], "largest_force_eV_per_angstrom": 0.075, "relaxation_settled": true, "thickest_mixed_layer_angstrom": 0.0, "contact_atoms": 132, "contact_atoms_over_3.6_angstrom_from_the_semiconductors": 94, "structure_from_the_learned_potential": {"lattice_angstrom": [[-7.738, 5.472, 0.0], [-3.869, -10.944, 0.0], [-0.682, -2.327, 45.228]], "species": ["Hf", "Hf", "Hf", "Hf", "Hf", "Hf", "Hf", "Hf", "Hf", "Hf", "Hf", "Hf", "C", "C", "C", "C", "C", "C", "C", "C", "C", "C", "C", "C", "Hf", "Hf", "Hf", "Hf", "Hf", "Hf", "Hf", "Hf", "Hf", "Hf", "Hf", "Hf", "P", "P", "P", "P", "P", "P", "P", "Al", "Al", "Al", "Al", "Al", "Al", "Al", "Al", "Al", "Al", "P", "P", "P", "P", "P", "P", "P", "P", "Al", "P", "P", "Al", "Al", "Al", "Al", "Al", "Al", "Al", "Al", "Al", "P", "P", "P", "P", "P", "Al", "P", "Al", "P", "Al", "P", "Al", "P", "Al", "P", "Al", "P", "Al", "P", "Al", "P", "Al", "P", "Al", "P", "Al", "P", "Al", "P", "Al", "P", "Al", "P", "Al", "P", "Al", "P", "Al", "P", "Al", "P", "Al", "P", "Al", "P", "Al", "P", "Al", "P", "Al", "P", "Al", "P", "Al", "P", "Al", "P", "Al", "P", "Al", "P", "Al", "P", "Al", "P", "Al", "P", "Al", "P", "Al", "P", "Al", "P", "Al", "P", "P", "P", "P", "P", "P", "Al", "Al", "Al", "Al", "Al", "Al", "Al", "Al", "Al", "Al", "P", "P", "P", "P", "P", "P", "P", "P", "P", "Al", "Al", "Al", "P", "Al", "Al", "Al", "Al", "Al", "Al", "Al", "P", "P", "P", "P", "P", "P", "Hf", "Hf", "Hf", "Hf", "Hf", "Hf", "Hf", "Hf", "Hf", "Hf", "Hf", "Hf", "C", "C", "C", "C", "C", "C", "C", "C", "C", "C", "C", "C", "Hf", "Hf", "Hf", "Hf", "Hf", "Hf", "Hf", "Hf", "Hf", "Hf", "Hf", "Hf", "C", "C", "C", "C", "C", "C", "C", "C", "C", "C", "C", "C", "Hf", "Hf", "Hf", "Hf", "Hf", "Hf", "Hf", "Hf", "Hf", "Hf", "Hf", "Hf", "C", "C", "C", "C", "C", "C", "C", "C", "C", "C", "C", "C", "Hf", "Hf", "Hf", "Hf", "Hf", "Hf", "Hf", "Hf", "Hf", "Hf", "Hf", "Hf", "C", "C", "C", "C", "C", "C", "C", "C", "C", "C", "C", "C"], "cartesian_positions_angstrom": [[-8.537, 2.362, -18.602], [-0.479, 0.087, -18.599], [-8.85, -0.834, -18.592], [-4.028, -7.67, -18.595], [-3.707, -4.48, -18.593], [-3.386, -1.286, -18.588], [-5.628, 3.727, -18.588], [-5.948, 0.53, -18.581], [-3.058, 1.905, -18.579], [-9.19, -4.025, -18.576], [-6.606, -5.844, -18.569], [-6.29, -2.665, -18.564], [-1.558, -1.445, -17.172], [-1.874, -4.606, -17.161], [-5.108, -9.183, -17.161], [-4.754, -6.006, -17.157], [-6.686, 2.197, -17.153], [-9.938, -2.369, -17.152], [-10.283, -5.535, -17.142], [-4.114, 0.371, -17.135], [-7.686, -7.356, -17.136], [-4.473, -2.835, -17.127], [-7.052, -0.992, -17.125], [-7.358, -4.186, -17.102], [-2.903, -6.128, -16.005], [-7.457, 3.881, -16.006], [-2.252, 0.235, -15.953], [-2.642, -2.934, -15.948], [-7.757, 0.716, -15.943], [-5.854, -7.508, -15.946], [-8.488, -5.686, -15.925], [-5.238, -1.137, -15.916], [-11.044, -3.808, -15.912], [-4.864, 2.048, -15.899], [-8.126, -2.537, -15.879], [-5.502, -4.343, -15.875], [-5.743, 3.679, -14.084], [-6.295, -2.771, -14.031], [-5.96, 0.599, -13.98], [-3.548, -4.482, -13.967], [-2.47, 1.819, -13.843], [-9.428, -3.958, -13.848], [-1.455, -3.814, -13.751], [-4.293, -6.758, -13.718], [-7.137, -6.41, -13.646], [-3.776, -0.336, -13.62], [-7.939, -0.78, -13.62], [-7.504, 5.389, -13.624], [-5.78, 3.0, -11.721], [-5.845, -2.587, -11.696], [-1.788, -2.675, -11.64], [-9.594, -2.928, -11.634], [-5.873, -8.401, -11.527], [-3.789, -1.403, -11.559], [-7.736, 4.322, -11.508], [-3.872, -7.163, -11.493], [-7.593, -6.821, -11.415], [-7.846, -1.379, -11.398], [-5.809, 1.424, -9.84], [-5.75, -4.069, -9.796], [-1.949, -4.077, -9.732], [-3.86, -5.495, -9.748], [-9.633, -4.156, -9.624], [-1.973, 1.288, -9.572], [-3.913, -0.011, -9.645], [-7.753, 0.088, -9.598], [-7.659, -5.42, -9.554], [-7.734, 5.503, -9.512], [-5.784, 2.719, -7.798], [-5.79, -2.745, -7.777], [-1.964, -2.739, -7.747], [-9.654, -2.702, -7.744], [-5.796, -8.192, -7.707], [-3.861, -6.818, -7.771], [-7.71, -1.349, -7.726], [-3.891, -1.365, -7.72], [-7.725, -6.842, -7.692], [-7.734, 4.052, -7.687], [-3.87, 0.008, -5.788], [-5.805, -4.103, -5.83], [-7.744, -5.458, -5.777], [-5.793, 1.378, -5.834], [-7.728, 5.469, -5.784], [-1.937, -4.109, -5.817], [-3.871, -5.473, -5.805], [-1.923, 1.361, -5.8], [-7.726, 0.009, -5.787], [-9.675, -4.089, -5.819], [-5.804, -8.208, -3.869], [-3.869, -1.368, -3.869], [-5.804, -2.736, -3.869], [-7.738, -6.84, -3.869], [-9.673, -2.736, -3.869], [-7.738, 4.104, -3.869], [-1.935, -2.736, -3.869], [-3.869, -6.84, -3.869], [-5.804, 2.736, -3.869], [-7.738, -1.368, -3.869], [-3.869, -5.472, -1.935], [-1.935, 1.368, -1.935], [-3.869, 0.0, -1.935], [-5.804, -4.104, -1.935], [-7.738, 0.0, -1.935], [-9.673, -4.104, -1.935], [-7.738, 5.472, -1.935], [-1.935, -4.104, -1.935], [-7.738, -5.472, -1.935], [-5.804, 1.368, -1.935], [-1.935, -2.736, 0.0], [-3.869, -6.84, 0.0], [-5.804, -8.208, 0.0], [-3.869, -1.368, 0.0], [-5.804, 2.736, 0.0], [-7.738, -1.368, 0.0], [-9.673, -2.736, 0.0], [-7.738, 4.104, 0.0], [-5.804, -2.736, 0.0], [-7.738, -6.84, 0.0], [-7.738, 5.472, 1.935], [-1.935, -4.104, 1.935], [-3.869, -5.472, 1.935], [-1.935, 1.368, 1.935], [-7.738, -5.472, 1.935], [-5.804, 1.368, 1.935], [-7.738, 0.0, 1.935], [-9.673, -4.104, 1.935], [-3.869, 0.0, 1.935], [-5.804, -4.104, 1.935], [-9.673, -2.736, 3.869], [-7.738, 4.104, 3.869], [-1.935, -2.736, 3.869], [-3.869, -6.84, 3.869], [-5.804, -2.736, 3.869], [-7.738, -6.84, 3.869], [-5.804, 2.736, 3.869], [-7.738, -1.368, 3.869], [-5.804, -8.208, 3.869], [-3.869, -1.368, 3.869], [-7.738, 0.007, 5.8], [-9.67, -4.092, 5.824], [-7.737, 5.483, 5.764], [-1.944, -4.108, 5.824], [-3.875, -0.006, 5.793], [-5.814, -4.105, 5.823], [-7.746, -5.472, 5.8], [-5.799, 1.366, 5.825], [-3.876, -5.472, 5.798], [-1.938, 1.361, 5.8], [-7.747, 4.055, 7.634], [-3.896, -1.385, 7.724], [-7.742, -6.856, 7.731], [-3.868, -6.845, 7.736], [-7.733, -1.325, 7.766], [-5.808, -8.209, 7.72], [-9.646, -2.716, 7.757], [-5.833, -2.74, 7.76], [-1.962, -2.751, 7.77], [-5.806, 2.716, 7.779], [-7.713, 5.49, 9.456], [-3.932, 0.033, 9.601], [-3.915, -5.456, 9.642], [-7.71, -5.548, 9.686], [-7.738, 0.078, 9.686], [-1.94, 1.298, 9.61], [-9.64, -4.166, 9.661], [-5.84, -4.101, 9.734], [-1.982, -4.101, 9.775], [-5.806, 1.442, 9.803], [-7.69, 4.097, 11.286], [-3.931, -6.93, 11.489], [-3.943, -1.313, 11.53], [-7.821, -1.387, 11.534], [-9.715, -2.777, 11.558], [-1.932, -2.546, 11.583], [-5.784, -8.386, 11.581], [-7.627, -6.934, 11.633], [-5.842, -2.702, 11.656], [-5.833, 2.738, 11.907], [-7.99, 4.995, 13.378], [-3.935, -0.193, 13.582], [-6.985, -5.777, 13.65], [-3.906, -6.134, 13.675], [-8.627, -0.924, 13.688], [-1.936, 1.275, 13.67], [-5.722, -3.634, 13.823], [-6.113, 1.18, 13.856], [-9.724, -3.174, 13.937], [-1.522, -2.483, 13.98], [-9.622, -6.354, 14.09], [-7.09, 3.047, 15.763], [-7.721, -3.316, 15.792], [-1.976, -0.624, 15.852], [-4.844, -2.021, 15.872], [-10.625, -4.698, 15.888], [-5.501, -8.294, 15.908], [-2.558, -6.975, 15.938], [-2.267, -3.871, 15.93], [-4.504, 1.219, 15.936], [-5.209, -5.196, 15.948], [-7.364, -0.129, 15.963], [-8.092, -6.537, 16.057], [-7.861, 4.701, 17.067], [-8.176, 1.517, 17.082], [-3.67, -8.497, 17.093], [-3.016, -2.155, 17.088], [-8.826, -4.825, 17.107], [-5.546, -0.31, 17.106], [-2.664, 1.079, 17.106], [-8.467, -1.673, 17.127], [-5.296, 2.868, 17.132], [-5.916, -3.491, 17.134], [-3.353, -5.335, 17.157], [-6.233, -6.686, 17.197], [-1.182, -2.28, 18.522], [-4.727, -10.031, 18.53], [-6.656, -1.826, 18.543], [-9.56, -3.182, 18.55], [-4.084, -3.65, 18.554], [-9.914, -6.386, 18.56], [-3.749, -0.46, 18.556], [-6.338, 1.374, 18.558], [-9.239, -0.008, 18.567], [-6.989, -5.0, 18.574], [-4.404, -6.836, 18.575], [-7.303, -8.208, 18.582], [-8.066, -6.529, 19.879], [-10.638, -4.702, 19.865], [-7.093, 3.045, 19.861], [-7.408, -0.146, 19.872], [-7.736, -3.329, 19.875], [-5.477, -8.362, 19.878], [-1.924, -0.604, 19.86], [-2.249, -3.793, 19.866], [-2.57, -6.984, 19.88], [-4.51, 1.214, 19.872], [-4.826, -1.967, 19.869], [-5.156, -5.158, 19.883], [-7.84, 4.725, 21.243], [-2.677, 1.072, 21.248], [-2.998, -2.117, 21.242], [-3.323, -5.306, 21.252], [-3.646, -8.501, 21.245], [-5.26, 2.9, 21.25], [-5.579, -0.293, 21.246], [-5.902, -3.48, 21.251], [-6.228, -6.675, 21.254], [-8.161, 1.533, 21.242], [-8.48, -1.659, 21.252], [-8.808, -4.851, 21.248], [-9.878, -6.369, 22.598], [-4.719, -10.019, 22.599], [-1.171, -2.264, 22.595], [-9.231, 0.016, 22.6], [-9.555, -3.177, 22.6], [-7.3, -8.195, 22.601], [-3.75, -0.443, 22.6], [-4.074, -3.632, 22.6], [-4.397, -6.825, 22.601], [-6.33, 1.382, 22.598], [-6.652, -1.81, 22.602], [-6.977, -5.001, 22.602], [-1.921, -0.585, 23.949], [-4.498, 1.238, 23.954], [-4.822, -1.954, 23.953], [-5.146, -5.145, 23.954], [-5.468, -8.337, 23.952], [-7.076, 3.063, 23.948], [-7.399, -0.129, 23.951], [-7.722, -3.324, 23.954], [-8.047, -6.514, 23.958], [-2.242, -3.776, 23.948], [-2.564, -6.97, 23.949], [-10.625, -4.69, 23.951], [-7.827, 4.736, 25.325], [-2.672, 1.089, 25.328], [-2.997, -2.105, 25.327], [-3.315, -5.296, 25.323], [-3.635, -8.488, 25.324], [-5.249, 2.912, 25.331], [-5.573, -0.282, 25.329], [-5.897, -3.479, 25.331], [-6.222, -6.664, 25.333], [-8.149, 1.546, 25.321], [-8.47, -1.652, 25.327], [-8.798, -4.844, 25.335]]}, "structure_relaxed_in_r2scan": {"lattice_angstrom": [[-7.738, 5.472, 0.0], [-3.869, -10.944, 0.0], [-0.547, -2.248, 45.199]], "species": ["Hf", "Hf", "Hf", "Hf", "Hf", "Hf", "Hf", "Hf", "Hf", "Hf", "Hf", "Hf", "C", "C", "C", "C", "C", "C", "C", "C", "C", "C", "C", "C", "Hf", "Hf", "Hf", "Hf", "Hf", "Hf", "Hf", "Hf", "Hf", "Hf", "Hf", "Hf", "P", "P", "P", "P", "P", "P", "P", "Al", "Al", "Al", "Al", "Al", "Al", "Al", "Al", "Al", "Al", "P", "P", "P", "P", "P", "P", "P", "P", "Al", "P", "P", "Al", "Al", "Al", "Al", "Al", "Al", "Al", "Al", "Al", "P", "P", "P", "P", "P", "Al", "P", "Al", "P", "Al", "P", "Al", "P", "Al", "P", "Al", "P", "Al", "P", "Al", "P", "Al", "P", "Al", "P", "Al", "P", "Al", "P", "Al", "P", "Al", "P", "Al", "P", "Al", "P", "Al", "P", "Al", "P", "Al", "P", "Al", "P", "Al", "P", "Al", "P", "Al", "P", "Al", "P", "Al", "P", "Al", "P", "Al", "P", "Al", "P", "Al", "P", "Al", "P", "Al", "P", "Al", "P", "Al", "P", "Al", "P", "Al", "P", "P", "P", "P", "P", "P", "Al", "Al", "Al", "Al", "Al", "Al", "Al", "Al", "Al", "Al", "P", "P", "P", "P", "P", "P", "P", "P", "P", "Al", "Al", "Al", "P", "Al", "Al", "Al", "Al", "Al", "Al", "Al", "P", "P", "P", "P", "P", "P", "Hf", "Hf", "Hf", "Hf", "Hf", "Hf", "Hf", "Hf", "Hf", "Hf", "Hf", "Hf", "C", "C", "C", "C", "C", "C", "C", "C", "C", "C", "C", "C", "Hf", "Hf", "Hf", "Hf", "Hf", "Hf", "Hf", "Hf", "Hf", "Hf", "Hf", "Hf", "C", "C", "C", "C", "C", "C", "C", "C", "C", "C", "C", "C", "Hf", "Hf", "Hf", "Hf", "Hf", "Hf", "Hf", "Hf", "Hf", "Hf", "Hf", "Hf", "C", "C", "C", "C", "C", "C", "C", "C", "C", "C", "C", "C", "Hf", "Hf", "Hf", "Hf", "Hf", "Hf", "Hf", "Hf", "Hf", "Hf", "Hf", "Hf", "C", "C", "C", "C", "C", "C", "C", "C", "C", "C", "C", "C"], "cartesian_positions_angstrom": [[-8.605, 2.257, -18.597], [-0.55, -0.018, -18.592], [-8.919, -0.943, -18.598], [-4.107, -7.773, -18.593], [-3.781, -4.584, -18.599], [-3.461, -1.392, -18.588], [-5.711, 3.616, -18.581], [-6.026, 0.421, -18.579], [-3.136, 1.797, -18.567], [-9.264, -4.136, -18.576], [-6.695, -5.961, -18.567], [-6.367, -2.783, -18.564], [-1.636, -1.55, -17.155], [-1.95, -4.718, -17.154], [-5.194, -9.278, -17.134], [-4.829, -6.12, -17.138], [-6.77, 2.084, -17.151], [-10.012, -2.48, -17.136], [-10.366, -5.638, -17.138], [-4.189, 0.258, -17.127], [-7.756, -7.466, -17.122], [-4.55, -2.942, -17.131], [-7.113, -1.11, -17.132], [-7.438, -4.282, -17.102], [-2.99, -6.232, -16.006], [-7.544, 3.761, -15.974], [-2.323, 0.12, -15.941], [-2.718, -3.046, -15.954], [-7.825, 0.591, -15.944], [-5.945, -7.596, -15.89], [-8.575, -5.816, -15.93], [-5.307, -1.258, -15.916], [-11.113, -3.911, -15.906], [-4.963, 1.936, -15.895], [-8.204, -2.647, -15.876], [-5.574, -4.46, -15.875], [-5.804, 3.572, -14.093], [-6.406, -3.03, -13.934], [-5.952, 0.406, -13.97], [-3.524, -4.56, -13.955], [-2.342, 1.646, -13.789], [-9.534, -4.044, -13.827], [-1.341, -3.738, -13.83], [-4.308, -6.811, -13.693], [-7.075, -5.685, -13.62], [-3.779, -0.504, -13.618], [-8.005, -0.847, -13.614], [-7.735, 5.322, -13.652], [-5.757, 3.112, -11.753], [-5.862, -2.632, -11.647], [-1.794, -2.74, -11.673], [-9.632, -3.005, -11.62], [-5.919, -8.384, -11.55], [-3.799, -1.479, -11.534], [-7.786, 4.307, -11.515], [-3.883, -7.222, -11.473], [-7.559, -6.713, -11.52], [-7.879, -1.445, -11.394], [-5.794, 1.455, -9.898], [-5.75, -4.091, -9.752], [-1.951, -4.108, -9.74], [-3.864, -5.531, -9.76], [-9.641, -4.192, -9.594], [-2.007, 1.306, -9.58], [-3.923, -0.018, -9.671], [-7.737, 0.085, -9.644], [-7.656, -5.453, -9.572], [-7.77, 5.509, -9.534], [-5.791, 2.713, -7.828], [-5.791, -2.747, -7.77], [-1.971, -2.746, -7.772], [-9.649, -2.705, -7.753], [-5.801, -8.2, -7.711], [-3.862, -6.83, -7.765], [-7.705, -1.34, -7.744], [-3.895, -1.362, -7.729], [-7.731, -6.857, -7.696], [-7.748, 4.049, -7.703], [-3.873, 0.005, -5.799], [-5.807, -4.105, -5.82], [-7.747, -5.464, -5.789], [-5.799, 1.382, -5.841], [-7.728, 5.461, -5.798], [-1.94, -4.105, -5.82], [-3.87, -5.476, -5.812], [-1.923, 1.356, -5.795], [-7.728, 0.006, -5.8], [-9.674, -4.088, -5.815], [-5.804, -8.208, -3.869], [-3.869, -1.368, -3.869], [-5.804, -2.736, -3.869], [-7.738, -6.84, -3.869], [-9.673, -2.736, -3.869], [-7.738, 4.104, -3.869], [-1.935, -2.736, -3.869], [-3.869, -6.84, -3.869], [-5.804, 2.736, -3.869], [-7.738, -1.368, -3.869], [-3.869, -5.472, -1.935], [-1.935, 1.368, -1.935], [-3.869, 0.0, -1.935], [-5.804, -4.104, -1.935], [-7.738, 0.0, -1.935], [-9.673, -4.104, -1.935], [-7.738, 5.472, -1.935], [-1.935, -4.104, -1.935], [-7.738, -5.472, -1.935], [-5.804, 1.368, -1.935], [-1.935, -2.736, 0.0], [-3.869, -6.84, 0.0], [-5.804, -8.208, 0.0], [-3.869, -1.368, 0.0], [-5.804, 2.736, 0.0], [-7.738, -1.368, 0.0], [-9.673, -2.736, 0.0], [-7.738, 4.104, 0.0], [-5.804, -2.736, 0.0], [-7.738, -6.84, 0.0], [-7.738, 5.472, 1.935], [-1.935, -4.104, 1.935], [-3.869, -5.472, 1.935], [-1.935, 1.368, 1.935], [-7.738, -5.472, 1.935], [-5.804, 1.368, 1.935], [-7.738, 0.0, 1.935], [-9.673, -4.104, 1.935], [-3.869, 0.0, 1.935], [-5.804, -4.104, 1.935], [-9.673, -2.736, 3.869], [-7.738, 4.104, 3.869], [-1.935, -2.736, 3.869], [-3.869, -6.84, 3.869], [-5.804, -2.736, 3.869], [-7.738, -6.84, 3.869], [-5.804, 2.736, 3.869], [-7.738, -1.368, 3.869], [-5.804, -8.208, 3.869], [-3.869, -1.368, 3.869], [-7.738, 0.014, 5.806], [-9.675, -4.086, 5.819], [-7.74, 5.48, 5.782], [-1.946, -4.097, 5.828], [-3.878, 0.001, 5.801], [-5.818, -4.097, 5.818], [-7.75, -5.469, 5.803], [-5.802, 1.379, 5.832], [-3.877, -5.466, 5.803], [-1.937, 1.369, 5.803], [-7.752, 4.059, 7.659], [-3.902, -1.365, 7.733], [-7.75, -6.853, 7.722], [-3.866, -6.83, 7.739], [-7.736, -1.303, 7.771], [-5.81, -8.194, 7.734], [-9.645, -2.7, 7.756], [-5.836, -2.721, 7.758], [-1.969, -2.74, 7.791], [-5.81, 2.715, 7.816], [-7.729, 5.508, 9.484], [-3.961, 0.058, 9.622], [-3.904, -5.447, 9.661], [-7.712, -5.537, 9.673], [-7.725, 0.101, 9.707], [-1.961, 1.314, 9.614], [-9.643, -4.158, 9.633], [-5.836, -4.105, 9.7], [-1.97, -4.077, 9.796], [-5.818, 1.494, 9.867], [-7.706, 4.213, 11.379], [-3.955, -6.962, 11.467], [-3.966, -1.353, 11.5], [-7.826, -1.428, 11.499], [-9.732, -2.783, 11.531], [-1.914, -2.505, 11.608], [-5.845, -8.381, 11.601], [-7.634, -6.881, 11.623], [-5.858, -2.743, 11.643], [-5.856, 2.857, 12.042], [-7.972, 5.157, 13.498], [-4.052, -0.292, 13.561], [-6.91, -5.855, 13.664], [-3.836, -6.24, 13.668], [-8.418, -0.997, 13.7], [-2.259, 1.332, 13.71], [-5.724, -3.653, 13.825], [-6.198, 1.099, 13.854], [-9.827, -3.158, 13.913], [-1.512, -2.465, 13.983], [-9.523, -6.444, 14.098], [-7.031, 3.042, 15.819], [-7.663, -3.334, 15.834], [-1.898, -0.624, 15.846], [-4.794, -2.033, 15.906], [-10.565, -4.736, 15.911], [-5.456, -8.32, 15.903], [-2.482, -6.994, 15.942], [-2.207, -3.881, 15.948], [-4.431, 1.224, 15.884], [-5.154, -5.22, 15.92], [-7.306, -0.152, 15.994], [-8.014, -6.564, 16.071], [-7.807, 4.678, 17.109], [-8.114, 1.503, 17.1], [-3.605, -8.519, 17.098], [-2.956, -2.171, 17.094], [-8.766, -4.86, 17.132], [-5.482, -0.317, 17.116], [-2.598, 1.07, 17.1], [-8.413, -1.701, 17.155], [-5.234, 2.843, 17.142], [-5.861, -3.509, 17.132], [-3.294, -5.356, 17.165], [-6.15, -6.708, 17.214], [-1.126, -2.291, 18.551], [-4.67, -10.057, 18.551], [-6.598, -1.852, 18.58], [-9.496, -3.203, 18.571], [-4.03, -3.681, 18.569], [-9.852, -6.406, 18.589], [-3.694, -0.478, 18.564], [-6.273, 1.356, 18.578], [-9.184, -0.032, 18.596], [-6.93, -5.031, 18.588], [-4.347, -6.86, 18.582], [-7.245, -8.232, 18.596], [-8.001, -6.552, 19.888], [-10.581, -4.724, 19.871], [-7.032, 3.025, 19.87], [-7.348, -0.165, 19.878], [-7.675, -3.353, 19.883], [-5.416, -8.384, 19.884], [-1.867, -0.626, 19.864], [-2.188, -3.812, 19.871], [-2.508, -7.009, 19.888], [-4.449, 1.194, 19.874], [-4.768, -1.987, 19.876], [-5.094, -5.18, 19.888], [-7.783, 4.698, 21.254], [-2.619, 1.049, 21.251], [-2.942, -2.141, 21.244], [-3.266, -5.333, 21.256], [-3.589, -8.527, 21.246], [-5.202, 2.874, 21.256], [-5.52, -0.318, 21.252], [-5.842, -3.509, 21.253], [-6.169, -6.703, 21.257], [-8.102, 1.508, 21.249], [-8.424, -1.687, 21.263], [-8.748, -4.877, 21.253], [-9.82, -6.394, 22.595], [-4.66, -10.043, 22.597], [-1.112, -2.285, 22.593], [-9.173, -0.008, 22.597], [-9.495, -3.202, 22.597], [-7.24, -8.22, 22.6], [-3.692, -0.467, 22.599], [-4.014, -3.658, 22.597], [-4.337, -6.849, 22.599], [-6.27, 1.358, 22.595], [-6.593, -1.834, 22.598], [-6.917, -5.027, 22.6], [-1.862, -0.61, 23.938], [-4.442, 1.21, 23.942], [-4.762, -1.979, 23.941], [-5.086, -5.171, 23.938], [-5.409, -8.366, 23.937], [-7.019, 3.034, 23.939], [-7.34, -0.155, 23.94], [-7.661, -3.353, 23.939], [-7.989, -6.544, 23.944], [-2.181, -3.799, 23.936], [-2.504, -6.996, 23.937], [-10.565, -4.717, 23.938], [-7.77, 4.711, 25.318], [-2.613, 1.061, 25.324], [-2.939, -2.132, 25.316], [-3.258, -5.327, 25.312], [-3.576, -8.517, 25.312], [-5.19, 2.884, 25.315], [-5.516, -0.307, 25.317], [-5.837, -3.505, 25.32], [-6.163, -6.694, 25.328], [-8.096, 1.521, 25.306], [-8.412, -1.68, 25.313], [-8.739, -4.87, 25.319]]}}, {"contact_face": "(100)", "contact_strains_percent": [2.1, -3.7], "area_angstrom2": 63.5, "formula": "C33Al38Hf36P39", "electron_barrier_eV": 0.58, "hole_barrier_eV": 1.68, "interface_energy_J_per_m2": 1.67, "rough_electron_barriers_at_the_semiconductors_upper_and_lower_faces_from_the_field_in_its_middle_eV": [0.99, 0.17], "k_mesh": [4, 4, 1], "largest_force_eV_per_angstrom": 0.04, "relaxation_settled": true, "thickest_mixed_layer_angstrom": 0.0, "contact_atoms": 69, "contact_atoms_over_3.6_angstrom_from_the_semiconductors": 43, "structure_from_the_learned_potential": {"lattice_angstrom": [[3.869, 5.472, 0.0], [-7.738, 5.472, 0.0], [-5.263, 0.118, 38.61]], "species": ["Hf", "C", "Hf", "C", "Hf", "C", "Hf", "Hf", "Hf", "C", "C", "C", "Hf", "Hf", "Hf", "C", "Hf", "Hf", "Hf", "C", "C", "C", "C", "P", "P", "Al", "Al", "Al", "P", "P", "P", "Al", "Al", "P", "Al", "Al", "Al", "Al", "P", "P", "P", "Al", "P", "Al", "P", "Al", "P", "Al", "P", "Al", "P", "Al", "P", "Al", "P", "Al", "P", "Al", "P", "Al", "P", "Al", "P", "Al", "P", "Al", "P", "Al", "P", "Al", "P", "Al", "P", "Al", "P", "Al", "P", "Al", "P", "Al", "P", "Al", "P", "P", "P", "P", "Al", "Al", "Al", "P", "Al", "Al", "Al", "P", "P", "Al", "Al", "P", "P", "P", "C", "C", "C", "Hf", "Hf", "C", "Hf", "Hf", "Hf", "Hf", "Hf", "C", "C", "Hf", "C", "Hf", "C", "C", "Hf", "Hf", "C", "Hf", "C", "C", "C", "C", "C", "C", "Hf", "Hf", "Hf", "Hf", "Hf", "Hf", "C", "C", "C", "C", "C", "C", "Hf", "Hf", "Hf", "Hf", "Hf", "Hf"], "cartesian_positions_angstrom": [[-3.75, 5.054, -16.145], [-3.453, 2.786, -16.032], [0.756, 5.952, -16.104], [1.085, 3.679, -15.996], [-4.386, 9.617, -16.058], [-0.828, 0.946, -15.973], [-1.189, 3.234, -16.057], [-1.824, 7.781, -16.053], [-6.319, 6.889, -16.053], [-4.074, 7.336, -15.935], [-1.517, 5.501, -15.945], [-5.998, 4.606, -15.926], [-3.448, 2.658, -13.872], [-0.874, 0.97, -13.81], [1.062, 3.744, -13.812], [0.77, 6.012, -13.798], [-4.062, 7.368, -13.76], [-6.025, 4.618, -13.732], [-1.368, 5.506, -13.718], [-1.264, 3.172, -13.688], [-1.829, 7.73, -13.58], [-4.354, 9.631, -13.583], [-6.28, 6.904, -13.406], [-3.832, 4.467, -11.824], [-4.023, 9.324, -11.756], [-1.78, 8.171, -11.65], [-1.716, 3.082, -11.641], [-6.091, 7.682, -11.542], [0.239, 4.183, -11.306], [1.985, 6.976, -9.776], [-1.875, 6.878, -9.688], [-4.007, 10.85, -9.746], [-3.807, 5.466, -9.67], [-5.861, 6.616, -9.545], [0.119, 5.591, -9.513], [-5.853, 8.155, -7.696], [-1.87, 2.763, -7.744], [-1.922, 8.245, -7.741], [-3.93, 9.518, -7.797], [-3.821, 4.096, -7.758], [0.037, 4.145, -7.668], [-3.851, 5.469, -5.799], [-1.932, 6.86, -5.825], [-7.757, 5.445, -5.816], [-5.812, 6.795, -5.791], [0.012, 5.504, -5.75], [-1.916, 1.379, -5.828], [-1.935, 8.208, -3.869], [-3.869, 4.104, -3.869], [1.935, 2.736, -3.869], [-3.869, 9.576, -3.869], [-1.935, 2.736, -3.869], [0.0, 4.104, -3.869], [-3.869, 5.472, -1.935], [-1.935, 6.84, -1.935], [-7.738, 5.472, -1.935], [-5.804, 6.84, -1.935], [0.0, 5.472, -1.935], [-1.935, 1.368, -1.935], [-1.935, 8.208, 0.0], [-3.869, 4.104, 0.0], [-5.804, 8.208, 0.0], [-3.869, 9.576, 0.0], [-1.935, 2.736, 0.0], [0.0, 4.104, 0.0], [-3.869, 5.472, 1.935], [-1.935, 6.84, 1.935], [-7.738, 5.472, 1.935], [-5.804, 6.84, 1.935], [0.0, 5.472, 1.935], [-1.935, 1.368, 1.935], [-1.935, 8.208, 3.869], [-3.869, 4.104, 3.869], [-5.804, 8.208, 3.869], [-3.869, 9.576, 3.869], [-1.935, 2.736, 3.869], [0.0, 4.104, 3.869], [-3.877, 5.461, 5.821], [-1.941, 6.831, 5.811], [-7.735, 5.462, 5.808], [-5.81, 6.838, 5.81], [-0.003, 5.479, 5.804], [-1.93, 1.366, 5.775], [-3.854, 9.549, 7.73], [-3.906, 4.076, 7.772], [0.012, 4.145, 7.773], [-1.918, 2.803, 7.64], [-5.813, 8.191, 7.752], [-1.962, 8.123, 7.809], [1.994, 6.784, 9.46], [-3.842, 5.524, 9.645], [-0.109, 5.62, 9.649], [-3.948, 10.722, 9.8], [-5.851, 6.824, 9.735], [-2.022, 6.97, 9.858], [-5.037, 8.6, 11.184], [-1.748, 2.529, 11.372], [-3.78, 3.804, 11.541], [0.224, 4.591, 11.802], [-6.761, 5.621, 12.742], [-4.851, 8.36, 13.189], [-1.616, 1.976, 13.251], [-4.155, 3.811, 13.344], [2.497, 5.174, 13.344], [-0.03, 7.029, 13.376], [-2.205, 6.523, 13.374], [-2.571, 8.677, 13.38], [-4.372, 6.124, 13.397], [0.628, 2.484, 13.41], [-1.934, 4.319, 13.474], [-4.837, 8.374, 15.654], [-2.58, 8.83, 15.565], [2.576, 5.169, 15.554], [-1.609, 1.978, 15.67], [-4.515, 6.089, 15.577], [-4.184, 3.81, 15.667], [0.021, 6.989, 15.594], [0.649, 2.444, 15.588], [-6.767, 5.626, 15.692], [-2.231, 6.544, 15.713], [-1.911, 4.259, 15.65], [0.333, 4.722, 15.804], [0.336, 4.717, 17.97], [-4.83, 8.367, 17.927], [-2.243, 6.543, 17.967], [-1.601, 1.977, 17.958], [-6.763, 5.627, 17.93], [-4.185, 3.805, 17.948], [2.598, 5.177, 17.972], [-2.571, 8.818, 17.96], [0.016, 7.016, 17.988], [0.654, 2.428, 17.974], [-4.5, 6.088, 17.952], [-1.939, 4.255, 17.988], [0.65, 2.433, 20.289], [-4.505, 6.081, 20.258], [-1.92, 4.26, 20.306], [2.59, 5.176, 20.281], [-2.573, 8.822, 20.272], [0.018, 6.995, 20.302], [-4.827, 8.356, 20.243], [-2.242, 6.547, 20.267], [0.327, 4.715, 20.273], [-6.753, 5.629, 20.25], [-4.185, 3.803, 20.262], [-1.598, 1.993, 20.263]]}, "structure_relaxed_in_r2scan": {"lattice_angstrom": [[3.869, 5.472, 0.0], [-7.738, 5.472, 0.0], [-5.249, 0.128, 38.658]], "species": ["Hf", "C", "Hf", "C", "Hf", "C", "Hf", "Hf", "Hf", "C", "C", "C", "Hf", "Hf", "Hf", "C", "Hf", "Hf", "Hf", "C", "C", "C", "C", "P", "P", "Al", "Al", "Al", "P", "P", "P", "Al", "Al", "P", "Al", "Al", "Al", "Al", "P", "P", "P", "Al", "P", "Al", "P", "Al", "P", "Al", "P", "Al", "P", "Al", "P", "Al", "P", "Al", "P", "Al", "P", "Al", "P", "Al", "P", "Al", "P", "Al", "P", "Al", "P", "Al", "P", "Al", "P", "Al", "P", "Al", "P", "Al", "P", "Al", "P", "Al", "P", "P", "P", "P", "Al", "Al", "Al", "P", "Al", "Al", "Al", "P", "P", "Al", "Al", "P", "P", "P", "C", "C", "C", "Hf", "Hf", "C", "Hf", "Hf", "Hf", "Hf", "Hf", "C", "C", "Hf", "C", "Hf", "C", "C", "Hf", "Hf", "C", "Hf", "C", "C", "C", "C", "C", "C", "Hf", "Hf", "Hf", "Hf", "Hf", "Hf", "C", "C", "C", "C", "C", "C", "Hf", "Hf", "Hf", "Hf", "Hf", "Hf"], "cartesian_positions_angstrom": [[-3.759, 5.061, -16.127], [-3.455, 2.776, -16.047], [0.744, 5.957, -16.101], [1.077, 3.683, -16.009], [-4.39, 9.62, -16.06], [-0.838, 0.956, -15.98], [-1.199, 3.242, -16.065], [-1.826, 7.79, -16.064], [-6.331, 6.888, -16.082], [-4.086, 7.346, -15.965], [-1.518, 5.508, -15.977], [-6.017, 4.616, -15.967], [-3.461, 2.67, -13.868], [-0.896, 0.965, -13.807], [1.042, 3.76, -13.828], [0.748, 6.014, -13.82], [-4.065, 7.376, -13.764], [-6.02, 4.624, -13.744], [-1.408, 5.513, -13.725], [-1.261, 3.173, -13.711], [-1.833, 7.743, -13.606], [-4.353, 9.631, -13.619], [-6.284, 6.907, -13.401], [-3.805, 4.478, -11.835], [-4.024, 9.334, -11.769], [-1.785, 8.174, -11.677], [-1.725, 3.104, -11.661], [-6.083, 7.692, -11.542], [0.255, 4.134, -11.274], [1.984, 6.986, -9.789], [-1.88, 6.878, -9.7], [-4.004, 10.857, -9.762], [-3.802, 5.448, -9.686], [-5.848, 6.606, -9.546], [0.119, 5.592, -9.53], [-5.852, 8.156, -7.721], [-1.872, 2.759, -7.76], [-1.922, 8.242, -7.761], [-3.925, 9.522, -7.803], [-3.821, 4.096, -7.751], [0.033, 4.15, -7.67], [-3.853, 5.47, -5.806], [-1.932, 6.865, -5.826], [-7.756, 5.44, -5.83], [-5.814, 6.804, -5.794], [0.011, 5.503, -5.758], [-1.914, 1.382, -5.824], [-1.935, 8.208, -3.869], [-3.869, 4.104, -3.869], [1.935, 2.736, -3.869], [-3.869, 9.576, -3.869], [-1.935, 2.736, -3.869], [0.0, 4.104, -3.869], [-3.869, 5.472, -1.935], [-1.935, 6.84, -1.935], [-7.738, 5.472, -1.935], [-5.804, 6.84, -1.935], [0.0, 5.472, -1.935], [-1.935, 1.368, -1.935], [-1.935, 8.208, 0.0], [-3.869, 4.104, 0.0], [-5.804, 8.208, 0.0], [-3.869, 9.576, 0.0], [-1.935, 2.736, 0.0], [0.0, 4.104, 0.0], [-3.869, 5.472, 1.935], [-1.935, 6.84, 1.935], [-7.738, 5.472, 1.935], [-5.804, 6.84, 1.935], [0.0, 5.472, 1.935], [-1.935, 1.368, 1.935], [-1.935, 8.208, 3.869], [-3.869, 4.104, 3.869], [-5.804, 8.208, 3.869], [-3.869, 9.576, 3.869], [-1.935, 2.736, 3.869], [0.0, 4.104, 3.869], [-3.879, 5.454, 5.831], [-1.941, 6.822, 5.797], [-7.738, 5.465, 5.81], [-5.809, 6.836, 5.807], [0.001, 5.475, 5.809], [-1.931, 1.37, 5.778], [-3.854, 9.532, 7.708], [-3.915, 4.065, 7.769], [0.023, 4.132, 7.765], [-1.916, 2.804, 7.656], [-5.804, 8.168, 7.768], [-1.966, 8.103, 7.8], [2.0, 6.772, 9.455], [-3.855, 5.503, 9.662], [-0.095, 5.613, 9.645], [-3.953, 10.716, 9.77], [-5.852, 6.819, 9.775], [-2.029, 6.933, 9.826], [-5.108, 8.665, 11.194], [-1.8, 2.484, 11.395], [-3.807, 3.766, 11.541], [0.262, 4.675, 11.818], [-6.767, 5.662, 12.831], [-4.825, 8.371, 13.198], [-1.616, 1.996, 13.303], [-4.138, 3.824, 13.355], [2.491, 5.201, 13.36], [-0.019, 7.033, 13.382], [-2.211, 6.543, 13.402], [-2.564, 8.71, 13.38], [-4.376, 6.139, 13.399], [0.619, 2.537, 13.418], [-1.923, 4.335, 13.449], [-4.836, 8.394, 15.679], [-2.574, 8.846, 15.571], [2.596, 5.19, 15.599], [-1.604, 1.999, 15.68], [-4.503, 6.109, 15.589], [-4.168, 3.824, 15.661], [0.022, 7.008, 15.623], [0.659, 2.45, 15.612], [-6.762, 5.643, 15.706], [-2.222, 6.557, 15.718], [-1.912, 4.281, 15.668], [0.342, 4.736, 15.785], [0.339, 4.735, 17.976], [-4.819, 8.381, 17.949], [-2.241, 6.561, 17.985], [-1.596, 1.996, 17.981], [-6.755, 5.641, 17.954], [-4.181, 3.824, 17.966], [2.601, 5.193, 17.991], [-2.563, 8.836, 17.984], [0.019, 7.026, 17.993], [0.66, 2.447, 17.996], [-4.498, 6.099, 17.977], [-1.928, 4.269, 17.995], [0.656, 2.453, 20.316], [-4.493, 6.098, 20.291], [-1.918, 4.279, 20.333], [2.596, 5.193, 20.326], [-2.566, 8.834, 20.305], [0.02, 7.014, 20.333], [-4.823, 8.373, 20.281], [-2.245, 6.555, 20.293], [0.334, 4.729, 20.295], [-6.751, 5.645, 20.284], [-4.177, 3.82, 20.279], [-1.591, 2.005, 20.288]]}}, {"contact_face": "(311)", "contact_strains_percent": [0.6, -5.7], "area_angstrom2": 84.7, "formula": "C40Al48Hf45P52", "electron_barrier_eV": 0.52, "hole_barrier_eV": 1.74, "interface_energy_J_per_m2": 1.32, "rough_electron_barriers_at_the_semiconductors_upper_and_lower_faces_from_the_field_in_its_middle_eV": [0.12, 0.92], "k_mesh": [4, 4, 1], "largest_force_eV_per_angstrom": 0.08, "relaxation_settled": true, "thickest_mixed_layer_angstrom": 0.0, "contact_atoms": 85, "contact_atoms_over_3.6_angstrom_from_the_semiconductors": 49, "structure_from_the_learned_potential": {"lattice_angstrom": [[7.738, 5.472, 0.0], [-7.738, 5.472, 0.0], [-6.412, 0.125, 36.488]], "species": ["Hf", "Hf", "Hf", "Hf", "Hf", "C", "C", "C", "C", "C", "Hf", "Hf", "Hf", "Hf", "Hf", "C", "C", "C", "C", "C", "Hf", "Hf", "Hf", "Hf", "Hf", "P", "Al", "P", "P", "P", "P", "P", "P", "P", "Al", "Al", "Al", "Al", "Al", "Al", "Al", "Al", "P", "P", "P", "P", "Al", "P", "Al", "P", "Al", "P", "Al", "P", "Al", "P", "Al", "P", "Al", "P", "Al", "P", "Al", "P", "Al", "P", "Al", "P", "Al", "P", "Al", "P", "Al", "P", "Al", "P", "Al", "P", "Al", "P", "Al", "P", "Al", "P", "Al", "P", "Al", "P", "Al", "P", "Al", "P", "Al", "P", "Al", "P", "Al", "P", "Al", "P", "Al", "P", "P", "P", "P", "P", "Al", "Al", "Al", "Al", "Al", "Al", "Al", "Al", "P", "P", "P", "P", "P", "P", "Al", "Al", "P", "P", "Al", "Hf", "Hf", "Hf", "Hf", "Hf", "C", "C", "C", "C", "C", "Hf", "Hf", "Hf", "Hf", "Hf", "C", "C", "C", "C", "C", "Hf", "Hf", "Hf", "Hf", "Hf", "C", "C", "C", "C", "C", "Hf", "Hf", "Hf", "Hf", "Hf", "C", "C", "C", "C", "C", "Hf", "Hf", "Hf", "Hf", "Hf", "C", "C", "C", "C", "C", "Hf", "Hf", "Hf", "Hf", "Hf", "C", "C", "C", "C", "C"], "cartesian_positions_angstrom": [[1.371, 7.282, -15.291], [-1.719, 7.275, -15.288], [-0.174, 1.827, -15.24], [4.47, 7.297, -15.244], [-4.814, 7.29, -15.254], [-0.187, 8.749, -14.493], [2.909, 8.769, -14.453], [-3.262, 8.745, -14.449], [-1.714, 3.276, -14.414], [1.384, 3.28, -14.419], [-6.372, 4.815, -14.009], [5.98, 4.832, -13.871], [-3.251, 4.814, -13.858], [-0.166, 4.824, -13.847], [2.928, 4.852, -13.842], [-1.688, 6.317, -13.202], [1.359, 6.343, -13.193], [4.458, 6.363, -13.119], [-4.842, 6.31, -13.085], [-0.168, 0.759, -12.896], [-0.173, 7.622, -12.501], [2.899, 7.652, -12.474], [-3.23, 7.623, -12.479], [1.414, 2.35, -12.37], [-1.751, 2.23, -12.327], [-0.042, 10.25, -11.727], [-5.303, 5.195, -11.484], [3.259, 3.984, -11.367], [-0.162, 3.989, -11.321], [-3.39, 3.981, -11.216], [-1.863, 7.1, -9.884], [1.868, 7.03, -9.881], [5.724, 6.8, -9.722], [-5.77, 6.759, -9.732], [3.721, 5.508, -9.652], [-0.011, 5.57, -9.634], [-0.072, 11.03, -9.464], [-3.57, 5.544, -9.436], [-1.929, 2.696, -7.791], [1.95, 8.226, -7.827], [-1.949, 8.262, -7.807], [1.955, 2.751, -7.758], [0.002, 4.104, -7.759], [3.84, 4.136, -7.725], [0.007, 9.553, -7.68], [-3.826, 4.1, -7.636], [-3.856, 5.502, -5.754], [1.937, 6.863, -5.851], [-0.001, 0.009, -5.776], [-1.929, 6.864, -5.853], [0.006, 5.471, -5.808], [-1.926, 1.37, -5.812], [3.863, 5.488, -5.786], [1.932, 1.374, -5.822], [-1.935, 8.208, -3.869], [-3.869, 4.104, -3.869], [1.935, 2.736, -3.869], [0.0, 9.576, -3.869], [1.935, 8.208, -3.869], [0.0, 4.104, -3.869], [-1.935, 2.736, -3.869], [3.869, 4.104, -3.869], [-7.738, 5.472, -1.935], [-1.935, 6.84, -1.935], [3.869, 5.472, -1.935], [1.935, 1.368, -1.935], [-3.869, 5.472, -1.935], [1.935, 6.84, -1.935], [0.0, 5.472, -1.935], [-1.935, 1.368, -1.935], [1.935, 2.736, 0.0], [0.0, 9.576, 0.0], [-1.935, 2.736, 0.0], [3.869, 4.104, 0.0], [-1.935, 8.208, 0.0], [-3.869, 4.104, 0.0], [1.935, 8.208, 0.0], [0.0, 4.104, 0.0], [3.869, 5.472, 1.935], [1.935, 1.368, 1.935], [0.0, 5.472, 1.935], [-1.935, 1.368, 1.935], [-7.738, 5.472, 1.935], [-1.935, 6.84, 1.935], [-3.869, 5.472, 1.935], [1.935, 6.84, 1.935], [-1.935, 2.736, 3.869], [3.869, 4.104, 3.869], [1.935, 8.208, 3.869], [0.0, 4.104, 3.869], [1.935, 2.736, 3.869], [0.0, 9.576, 3.869], [-1.935, 8.208, 3.869], [-3.869, 4.104, 3.869], [-0.006, 5.478, 5.784], [-1.938, 1.379, 5.834], [-3.871, 5.478, 5.783], [1.932, 6.833, 5.815], [3.882, 5.473, 5.782], [-5.808, 6.834, 5.814], [-0.021, 0.001, 5.783], [-1.938, 6.842, 5.833], [-3.869, 4.079, 7.699], [-0.014, 4.078, 7.699], [3.89, 4.104, 7.73], [-0.033, 9.576, 7.733], [1.937, 2.767, 7.711], [1.918, 8.239, 7.712], [-1.941, 8.165, 7.79], [-1.942, 2.713, 7.808], [3.981, 5.648, 9.506], [7.607, 5.648, 9.509], [-3.982, 5.368, 9.625], [0.094, 5.37, 9.623], [-5.802, 6.854, 9.645], [1.915, 6.855, 9.648], [-1.944, 6.65, 9.777], [-1.944, 1.58, 9.87], [4.09, 4.228, 11.403], [-0.246, 9.7, 11.406], [2.357, 2.707, 11.558], [1.486, 8.18, 11.561], [-4.463, 4.158, 11.596], [0.572, 4.162, 11.594], [-1.948, 8.157, 11.588], [5.791, 5.944, 12.809], [-6.587, 5.816, 12.928], [2.694, 5.82, 12.925], [-0.396, 5.9, 13.003], [-3.495, 5.896, 13.006], [-5.059, 7.31, 13.363], [1.166, 7.313, 13.367], [-1.947, 7.359, 13.401], [-0.397, 1.743, 13.51], [4.241, 7.216, 13.51], [1.09, 3.255, 14.247], [2.756, 8.727, 14.253], [-1.946, 3.212, 14.274], [-0.385, 8.78, 14.274], [4.232, 3.309, 14.268], [5.792, 4.809, 14.793], [-6.56, 4.809, 14.832], [2.667, 4.811, 14.826], [-0.413, 4.836, 14.856], [-3.479, 4.834, 14.86], [-0.401, 0.802, 15.653], [4.25, 6.276, 15.652], [1.158, 6.304, 15.693], [-5.048, 6.3, 15.691], [-1.944, 6.31, 15.709], [2.702, 7.819, 16.29], [-0.392, 7.829, 16.282], [-1.946, 2.347, 16.28], [1.146, 2.345, 16.282], [-3.497, 7.83, 16.271], [-0.399, 3.842, 17.043], [-3.489, 3.842, 17.05], [2.69, 3.841, 17.032], [-1.943, 9.318, 17.04], [1.16, 9.31, 17.048], [4.243, 5.342, 17.719], [1.146, 5.354, 17.721], [-0.397, 10.81, 17.724], [-5.036, 5.348, 17.72], [-1.941, 5.354, 17.733], [1.148, 1.379, 18.429], [5.792, 6.85, 18.433], [-3.489, 6.86, 18.447], [-0.392, 6.859, 18.463], [2.703, 6.858, 18.442], [-1.94, 8.359, 19.138], [2.697, 2.889, 19.119], [1.154, 8.35, 19.171], [-3.489, 2.885, 19.145], [-0.402, 2.886, 19.123], [-5.034, 4.398, 19.841], [-0.391, 9.866, 19.839], [-1.947, 4.391, 19.84], [1.142, 4.383, 19.819], [4.255, 4.389, 19.811], [-0.386, 5.882, 20.605], [-3.482, 5.888, 20.555], [2.691, 5.898, 20.546], [5.784, 5.878, 20.562], [-6.584, 5.881, 20.539]]}, "structure_relaxed_in_r2scan": {"lattice_angstrom": [[7.738, 5.472, 0.0], [-7.738, 5.472, 0.0], [-6.413, 0.054, 36.493]], "species": ["Hf", "Hf", "Hf", "Hf", "Hf", "C", "C", "C", "C", "C", "Hf", "Hf", "Hf", "Hf", "Hf", "C", "C", "C", "C", "C", "Hf", "Hf", "Hf", "Hf", "Hf", "P", "Al", "P", "P", "P", "P", "P", "P", "P", "Al", "Al", "Al", "Al", "Al", "Al", "Al", "Al", "P", "P", "P", "P", "Al", "P", "Al", "P", "Al", "P", "Al", "P", "Al", "P", "Al", "P", "Al", "P", "Al", "P", "Al", "P", "Al", "P", "Al", "P", "Al", "P", "Al", "P", "Al", "P", "Al", "P", "Al", "P", "Al", "P", "Al", "P", "Al", "P", "Al", "P", "Al", "P", "Al", "P", "Al", "P", "Al", "P", "Al", "P", "Al", "P", "Al", "P", "Al", "P", "P", "P", "P", "P", "Al", "Al", "Al", "Al", "Al", "Al", "Al", "Al", "P", "P", "P", "P", "P", "P", "Al", "Al", "P", "P", "Al", "Hf", "Hf", "Hf", "Hf", "Hf", "C", "C", "C", "C", "C", "Hf", "Hf", "Hf", "Hf", "Hf", "C", "C", "C", "C", "C", "Hf", "Hf", "Hf", "Hf", "Hf", "C", "C", "C", "C", "C", "Hf", "Hf", "Hf", "Hf", "Hf", "C", "C", "C", "C", "C", "Hf", "Hf", "Hf", "Hf", "Hf", "C", "C", "C", "C", "C", "Hf", "Hf", "Hf", "Hf", "Hf", "C", "C", "C", "C", "C"], "cartesian_positions_angstrom": [[1.368, 7.304, -15.274], [-1.72, 7.305, -15.27], [-0.172, 1.864, -15.264], [4.473, 7.323, -15.246], [-4.815, 7.323, -15.259], [-0.177, 8.776, -14.498], [2.907, 8.792, -14.447], [-3.256, 8.774, -14.425], [-1.718, 3.298, -14.422], [1.38, 3.305, -14.429], [-6.378, 4.83, -14.014], [6.004, 4.847, -13.896], [-3.265, 4.828, -13.866], [-0.173, 4.818, -13.858], [2.94, 4.853, -13.836], [-1.679, 6.32, -13.204], [1.349, 6.352, -13.193], [4.441, 6.372, -13.118], [-4.818, 6.335, -13.081], [-0.176, 0.75, -12.907], [-0.184, 7.587, -12.459], [2.89, 7.658, -12.466], [-3.212, 7.658, -12.476], [1.422, 2.369, -12.386], [-1.754, 2.232, -12.336], [-0.014, 10.225, -11.721], [-5.287, 5.233, -11.482], [3.163, 3.935, -11.317], [-0.195, 3.972, -11.312], [-3.423, 3.946, -11.196], [-1.862, 7.1, -9.893], [1.859, 7.03, -9.887], [5.734, 6.773, -9.723], [-5.765, 6.708, -9.677], [3.724, 5.5, -9.687], [-0.006, 5.565, -9.651], [-0.064, 11.0, -9.456], [-3.559, 5.536, -9.434], [-1.924, 2.682, -7.804], [1.953, 8.217, -7.835], [-1.956, 8.253, -7.814], [1.956, 2.754, -7.774], [-0.002, 4.105, -7.759], [3.841, 4.139, -7.733], [0.004, 9.53, -7.661], [-3.82, 4.087, -7.634], [-3.859, 5.499, -5.766], [1.939, 6.86, -5.842], [0.001, 0.01, -5.786], [-1.931, 6.862, -5.844], [0.007, 5.47, -5.82], [-1.927, 1.371, -5.807], [3.865, 5.485, -5.801], [1.932, 1.381, -5.821], [-1.935, 8.208, -3.869], [-3.869, 4.104, -3.869], [1.935, 2.736, -3.869], [0.0, 9.576, -3.869], [1.935, 8.208, -3.869], [0.0, 4.104, -3.869], [-1.935, 2.736, -3.869], [3.869, 4.104, -3.869], [-7.738, 5.472, -1.935], [-1.935, 6.84, -1.935], [3.869, 5.472, -1.935], [1.935, 1.368, -1.935], [-3.869, 5.472, -1.935], [1.935, 6.84, -1.935], [0.0, 5.472, -1.935], [-1.935, 1.368, -1.935], [1.935, 2.736, 0.0], [0.0, 9.576, 0.0], [-1.935, 2.736, 0.0], [3.869, 4.104, 0.0], [-1.935, 8.208, 0.0], [-3.869, 4.104, 0.0], [1.935, 8.208, 0.0], [0.0, 4.104, 0.0], [3.869, 5.472, 1.935], [1.935, 1.368, 1.935], [0.0, 5.472, 1.935], [-1.935, 1.368, 1.935], [-7.738, 5.472, 1.935], [-1.935, 6.84, 1.935], [-3.869, 5.472, 1.935], [1.935, 6.84, 1.935], [-1.935, 2.736, 3.869], [3.869, 4.104, 3.869], [1.935, 8.208, 3.869], [0.0, 4.104, 3.869], [1.935, 2.736, 3.869], [0.0, 9.576, 3.869], [-1.935, 8.208, 3.869], [-3.869, 4.104, 3.869], [-0.005, 5.482, 5.789], [-1.937, 1.385, 5.83], [-3.869, 5.482, 5.789], [1.936, 6.838, 5.812], [3.884, 5.474, 5.787], [-5.809, 6.838, 5.812], [-0.02, 0.002, 5.787], [-1.937, 6.851, 5.831], [-3.863, 4.09, 7.699], [-0.015, 4.09, 7.698], [3.885, 4.109, 7.732], [-0.024, 9.581, 7.732], [1.932, 2.771, 7.722], [1.93, 8.242, 7.723], [-1.938, 8.169, 7.805], [-1.939, 2.717, 7.813], [3.987, 5.658, 9.517], [7.609, 5.658, 9.516], [-3.983, 5.373, 9.647], [0.102, 5.373, 9.647], [-5.799, 6.859, 9.648], [1.918, 6.859, 9.65], [-1.94, 6.661, 9.778], [-1.94, 1.59, 9.864], [4.096, 4.241, 11.419], [-0.244, 9.714, 11.419], [2.368, 2.71, 11.581], [1.484, 8.183, 11.583], [-4.444, 4.146, 11.599], [0.558, 4.145, 11.601], [-1.942, 8.162, 11.603], [5.796, 5.925, 12.829], [-6.587, 5.817, 12.938], [2.701, 5.821, 12.936], [-0.414, 5.894, 12.995], [-3.472, 5.891, 12.995], [-5.057, 7.31, 13.389], [1.17, 7.31, 13.391], [-1.943, 7.382, 13.424], [-0.395, 1.746, 13.525], [4.246, 7.219, 13.525], [1.097, 3.266, 14.275], [2.755, 8.738, 14.281], [-1.943, 3.25, 14.241], [-0.381, 8.787, 14.289], [4.233, 3.315, 14.285], [5.796, 4.82, 14.81], [-6.57, 4.83, 14.841], [2.684, 4.83, 14.836], [-0.396, 4.848, 14.864], [-3.491, 4.849, 14.866], [-0.401, 0.82, 15.657], [4.254, 6.294, 15.657], [1.156, 6.312, 15.689], [-5.042, 6.308, 15.688], [-1.942, 6.319, 15.699], [2.702, 7.83, 16.303], [-0.39, 7.84, 16.297], [-1.943, 2.366, 16.277], [1.15, 2.359, 16.296], [-3.494, 7.843, 16.288], [-0.405, 3.839, 17.048], [-3.482, 3.838, 17.051], [2.69, 3.84, 17.048], [-1.942, 9.321, 17.042], [1.161, 9.31, 17.057], [4.246, 5.343, 17.724], [1.151, 5.349, 17.719], [-0.398, 10.811, 17.724], [-5.036, 5.345, 17.719], [-1.941, 5.352, 17.729], [1.15, 1.37, 18.438], [5.794, 6.846, 18.442], [-3.488, 6.851, 18.449], [-0.395, 6.855, 18.45], [2.701, 6.854, 18.438], [-1.943, 8.338, 19.149], [2.7, 2.867, 19.13], [1.152, 8.33, 19.174], [-3.489, 2.866, 19.156], [-0.398, 2.866, 19.135], [-5.032, 4.384, 19.837], [-0.395, 9.849, 19.838], [-1.948, 4.375, 19.832], [1.141, 4.365, 19.812], [4.256, 4.372, 19.811], [-0.393, 5.851, 20.602], [-3.487, 5.856, 20.558], [2.698, 5.866, 20.554], [5.793, 5.847, 20.564], [-6.585, 5.853, 20.538]]}}], "notes_on_the_results": {"notes": ["in cell 4 the two interfaces together are rich in the semiconductor's anions, as the search could choose among a face's endings and add atoms; a real contact with fewer to draw on could have another barrier", "the search could add or remove atoms at the chemical potentials given, as if from a reservoir, and the interface energy includes what that gained; had the two crystals been their only source, with pure elements left over, the same cells would give 2.22 J/m², or less if those elements reacted in turn"]}, "run_times": ["structure search with the learned potential PET-MAD, 7 runs (93 to 285 atoms): 516 to 1,041 s each on 16 vCPUs (AMD EPYC).", "r²SCAN relaxation in our DFT code, 4 runs (144 to 285 atoms): 141 to 2,413 s each on 16 vCPUs (AMD EPYC, Intel Xeon).", "r²SCAN single point in our DFT code (144 atoms): 999 s on 16 vCPUs (Intel Xeon).", "r²SCAN single point in our DFT code (285 atoms): 239 s on 60 vCPUs (Intel Xeon).", "r²SCAN single point in our DFT code, 2 runs (146 to 185 atoms): 210 to 439 s each on 16 vCPUs (AMD EPYC)."]}